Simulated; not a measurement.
{"title": "Selective deposition: binding and first reactions of SiCl₄ [silicon tetrachloride] on methylated amorphous SiO₂ (a model of SiOCH), with 2.8 Si–CH₃ and 1.4 OH per nm²", "notation": "A star marks what is bound to the surface.", "series": [{"series": "Selective deposition: SiCl₄ [silicon tetrachloride] on each surface", "what_changes": "the surface"}, {"series": "Selective deposition: each precursor on methylated amorphous SiO₂ (a model of SiOCH), with 2.8 Si–CH₃ and 1.4 OH per nm²", "what_changes": "the precursor"}], "method": {"slab": "The slab was cut from a glass that the learned potential PET-MAD-S 1.6 quenched from the melt, and that r²SCAN+rVV10 relaxed to zero stress. Its lower part is held, and the cut bonds there are capped with H or OH. That potential chose which silanols to condense, and CH₃ then took the place of four of the six OH that were left. One OH lies in the open, and the other is sheltered, on a Si that also bears a CH₃. r²SCAN+rVV10 relaxed that, and found none of a learned potential's annealed forms lower. For this record DFT relaxed all but the 34 held atoms of the slab's 109 (Si₂₉C₄H₂₀O₅₆), in a periodic cell of 12.05 by 12.04 Å at 91° (1.45 nm²) that is 30 Å high.", "dft": "Plane-wave PAW DFT, with a cutoff of 540 eV (around which the plane waves fade out), the Γ point alone, Gaussian smearing of 0.01 eV and a dipole correction. Each gas is one molecule in a box, at the same cutoff. Structures were converged on r²SCAN+rVV10's own forces, to 0.03 eV/Å unless a doubt says otherwise, by our optimiser, in which a learned potential only chooses the next point. Each energy is then a single point with a search for lower electronic states, magnetic ones included. The values in HSE06-D3(BJ), optB88-vdW, rev-vdW-DF2 and ωB97M-V are such single points on r²SCAN+rVV10's structures, and not those methods' own minima or saddles.", "search_for_poses": "Poses of the whole molecule were proposed by the learned potential PET-MAD-S 1.6.0 and another learned potential, from 208 starts and by brief heating. DFT relaxed 6 of the lowest. The bound state is the lowest that stayed whole, of those and of the reactions' own starts, and a lower one may exist.", "search_for_reactions": "The sorts of reaction were chosen by rule, from the molecule's groups and the face's sites. Each was searched with the potential PET-MAD (PET-MAD-S 1.6, learned from r²SCAN without spin), with D3(BJ) added, from many docked starts at a few sites of each kind and from the lowest poses, by climbing from half-made bonds and by driving them. A second search with a learned potential proposed further paths. DFT followed the likeliest paths of the likeliest sorts, going by their tops and by how firmly their products are held. A product is its own path's, and a lower one may lie at another site. A saddle has a negative curvature in DFT, and was followed down on both sides. No barrier was searched for between the gas, the bound state and a path's own start. A lower path, or another reaction altogether, may exist.", "warnings": "The optimiser's points go through the program's interface for dynamics, which can warn of a trajectory's energy whenever the search jumps to an unrelated structure. A real change of electronic state at a given structure shows against its single point, and is then listed as a doubt.", "states": "All of these are r²SCAN+rVV10's, unless a key names another method. An atom's number is its place in the cell, and a bonded neighbour is any atom within about 1.3 times the sum of the covalent radii, which at a saddle can be a mere contact. Energies count from the surface before the step, with any arriving gas far away. An imaginary wavenumber is from DFT's curvature along a direction that the optimiser's model gave, so its size is a lower limit. A slab's gap and edges are those of the whole thin slab at its k-points, surface states and underside included, so they aren't the material's own. Where a molecule has no bound empty level, its LUMO is a state of its box. The dipole is the whole cell's, and is positive where its positive end is on top. Lists of vibrations hold the other atoms still, and so can give a smaller imaginary one. Positions are those of the molecule and the atoms that hold it, with the vacuum along +z."}, "known_errors": ["This method's transition states missed our check against measurements: r²SCAN+rVV10 put 18 of 19, mostly of small molecules on silicon and metals, lower against the gas than experiments do, and was off by 0.38 eV on average (76% of their mean size, or 3.7 decades in a rate at 250 °C), and rev-vdW-DF2 by 0.30 eV (59%). A second check judged r²SCAN+rVV10's mean errors by pass marks that we fixed beforehand. Its measurements are mostly of small molecules, and its desorptions mostly of weakly bound ones, near 200 K. The 55 free-energy barriers to desorption from metals were 22% off, mostly too high, which passes, but is no better than guessing one value for all (rev-vdW-DF2 was 30% off, mostly too low, and misses). Without Au and Ag r²SCAN+rVV10's error is 32%, which would miss. The 31 on bare oxides and graphite were 18% off, which passes (rev-vdW-DF2 was 29% off, and misses). The 20 prefactors of desorption were 1.5 decades off, mostly too high, which only just passes, but is no better than guessing one value for all. The 16 free-energy barriers to a first reaction on metals were 26% off, mostly too low, which misses (rev-vdW-DF2 was 26% off, mostly too low, and misses). The 14 free-energy barriers to a layer's decomposition on metals were 51% off, mostly too high, which misses, and is no better than guessing one value for all (rev-vdW-DF2 was 50% off, and misses). The worst was four times too high, in a perfect layer that left its fragments no free site, and 3 more layers gave no value. The 10 chances that a precursor reacts at a collision were 4.2 decades off, too high in 8, which misses, and is no better than guessing one value for all (rev-vdW-DF2 was 4.0 decades off, too high in 8, and misses). About half of those references are our estimates from the dose that saturates a face, whereas the calculation is for its best site. The 12 chances that H₂ or CH₄ reacts at a collision with a metal were 1.6 decades off, too high in 12, which passes (rev-vdW-DF2 was 1.0 decades off, too high in 10, and passes). The 43 full layers' densities were 27% off, which misses. On metals the outcome was right for 42 of 43 molecules that react on heating, and 18 of 27 that leave whole, which misses. Another 5 of its slowest cases hadn't ended. No rate was checked for a precursor of Mo, Ru or Hf, on a native oxide, or for any precursor on a layer.", "In r²SCAN+rVV10, 39 bound states moved by 0.02 eV on average (1% of the binding), and by 0.2 eV at most. The tops of 34 fastest reactions moved by 0.11 eV (11% of the barrier): four were lower by 0.1 to 0.5 eV, and three were higher, the worst by 0.8 and 1.2 eV. Once a slower reaction's top fell by 0.5 eV, which made it the fastest. Both searches share their potentials and their rules for sites, so they can miss the same path.", "Outside the rates, energies are electronic ones, extrapolated to no smearing, with no zero-point, thermal or entropy terms and no spin–orbit coupling. They hold for this slab and coverage, and the slab's size wasn't varied for this case.", "The face is one ideal slab, without steps, defects or impurities other than any that its description names, and it carries one such molecule in each cell.", "These are calculated steps on ideal slabs, and no forecast of whether or where a film grows, even where the methods agree. A rule that we built on such steps called 22 of 50 published cases of selective deposition rightly (44%), where always saying “no selectivity” gets 25.", "The SiOCH slab may not be in its lowest form. "], "doubts": ["This is one patch of 1.5 nm² of one glass, whose sites differ from each other and from other patches'. It has strained small rings, and hollows about 5 Å deep. Its methyls are all on top, where a real low-k film also has them inside, and often pores."], "binding": {"value": {"quantity": "adsorption energy, which is negative where it binds. With its sign turned it's the barrier to desorption, if none lies in the way of adsorption", "eV": {"r²SCAN+rVV10": -0.46, "HSE06-D3(BJ)": -0.61, "optB88-vdW": -0.63, "rev-vdW-DF2": -0.43, "ωB97M-V": -0.5}, "agreement": "The slab's 5 methods with dispersion agree on the sign, and span 0.20 eV, or 43% of r²SCAN+rVV10's value."}, "relaxed_poses_above_the_lowest_in_r²SCAN+rVV10_eV": "0.00, 0.00, 0.01, 0.03, 0.04, 0.10. These are the relaxations' own energies, before any search for a lower magnetic state.", "held_by": "1 hydrogen bond between its Cl and the face's H", "shortest_distances_Å": {"its Cl to the face's H": 2.4}, "states": {"the surface alone": {"bonded_neighbours_Å": {"O73": "Si75 1.61, Si67 1.63", "H107": "O106 0.96"}, "bader_charges_e": {"O73": -1.67, "H107": 0.61}, "gap_eV": {"r²SCAN+rVV10": 6.29, "HSE06-D3(BJ)": 7.33}, "band_edges_from_the_vacuum_eV": {"r²SCAN+rVV10": {"highest_filled": -7.73, "lowest_empty": -1.43}, "HSE06-D3(BJ)": {"highest_filled": -8.57, "lowest_empty": -1.24}}, "dipole_e_Å": -0.13}, "the free molecule": {"bonded_neighbours_Å": {"Cl111": "Si110 2.02", "Cl114": "Si110 2.02"}, "bader_charges_e": {"Cl111": -0.76, "Cl114": -0.76}, "homo_lumo_gap_eV": {"r²SCAN+rVV10": 7.08, "HSE06-D3(BJ)": 7.89}}, "the bound molecule": {"bonded_neighbours_Å": {"O73": "Si75 1.61, Si67 1.63", "H107": "O106 0.96", "Cl111": "Si110 2.02", "Cl114": "Si110 2.03"}, "bader_charges_e": {"O73": -1.67, "H107": 0.61, "Cl111": -0.76, "Cl114": -0.75, "sum over the atoms from the gas": 0.02}, "gap_eV": {"r²SCAN+rVV10": 6.16, "HSE06-D3(BJ)": 7.19}, "dipole_e_Å": -0.12}}, "vibrations": {"method": "r²SCAN+rVV10, harmonic, with imaginary wavenumbers written as negative", "moving_atoms": "Cl4Si", "zero_point_energy_less_the_reactants_eV": 0.01, "wavenumbers_per_cm": [619, 613, 596, 416, 222, 220, 216, 152, 147, 59, 40, 38, 32, 20, 17]}, "positions_Å": "Si67 15.59 -1.76 13.96; O73 14.50 -2.56 14.88; Si75 13.37 -3.57 14.34; O106 11.10 0.89 15.90; H107 11.89 0.38 16.08; Si110 14.70 1.69 17.23; Cl111 16.42 1.62 18.28; Cl112 13.30 2.70 18.29; Cl113 14.99 2.59 15.45; Cl114 14.06 -0.21 16.93"}, "reactions": [{"sort": "exchange of its Cl with the face's O–H", "equation": "O–H* + SiCl₄ → O–SiCl₃* + HCl", "reacting_bonds": {"where_the_path's_search_began": "at an OH bonded to one Si, with that group's own hydrogen", "bonds_to_form": ["H107–Cl113", "Si110–O106"], "bonds_to_break": ["O106–H107", "Si110–Cl113"]}, "outcome": "Two saddles were found on the path.", "clusters": "A value “on a cluster” is the slab's in ωB97M-V, plus the named method's less ωB97M-V's on H4Cl4OSi2, which is cut from each structure around the reacting atoms, with H on its 3 cut bonds. A gas is its own cluster. Those runs are the DFT code's, all-electron and scalar-relativistic, with the functionals in x2c-TZVPPall with added diffuse functions, and with no counterpoise correction. CCSD(T) is on restricted Hartree–Fock orbitals, with a frozen core and frozen natural orbitals, in x2c-TZVPPall, and MP2 adds the step to x2c-QZVPPall with diffuse functions, without extrapolating. Whatever the cluster leaves out, such as most of a molecule's binding by dispersion, stays the hybrid's. As a test of the cut, the change from r²SCAN+rVV10 to ωB97M-V in the barrier differs by 0.02 eV between cluster and slab, or 2% of that value.", "values": [{"quantity": "barrier, from the bound molecule to the highest saddle", "eV": {"r²SCAN+rVV10": 1.03, "HSE06-D3(BJ)": 1.07, "optB88-vdW": 1.06, "rev-vdW-DF2": 1.01, "ωB97M-V": 1.09}, "agreement": "The slab's 5 methods with dispersion span 0.08 eV, or 8% of r²SCAN+rVV10's value."}, {"quantity": "energy of the highest saddle, from the reactants apart", "eV": {"r²SCAN+rVV10": 0.56, "CCSD(T) on a cluster": 0.65, "HSE06-D3(BJ)": 0.46, "optB88-vdW": 0.43, "rev-vdW-DF2": 0.58, "ωB97M-V": 0.59}, "agreement": "The slab's 5 methods with dispersion agree on the sign, and span 0.16 eV, or 29% of r²SCAN+rVV10's value."}, {"quantity": "reaction energy with all the products on the surface, from the reactants apart", "eV": {"r²SCAN+rVV10": -0.77, "CCSD(T) on a cluster": -0.89, "HSE06-D3(BJ)": -0.88, "optB88-vdW": -0.92, "rev-vdW-DF2": -0.69, "ωB97M-V": -0.84}, "agreement": "The slab's 5 methods with dispersion agree on the sign, and span 0.23 eV, or 30% of r²SCAN+rVV10's value."}, {"quantity": "reaction energy with the by-product in the gas, from the reactants apart", "eV": {"r²SCAN+rVV10": -0.52, "CCSD(T) on a cluster": -0.63, "HSE06-D3(BJ)": -0.6, "optB88-vdW": -0.6, "rev-vdW-DF2": -0.46, "ωB97M-V": -0.58}, "agreement": "The slab's 5 methods with dispersion agree on the sign, and span 0.14 eV, or 27% of r²SCAN+rVV10's value."}, {"quantity": "desorption energy of the by-product, which includes the surface's relaxation afterwards, with no barrier searched for", "eV": {"r²SCAN+rVV10": 0.25, "CCSD(T) on a cluster": 0.25, "HSE06-D3(BJ)": 0.28, "optB88-vdW": 0.32, "rev-vdW-DF2": 0.23, "ωB97M-V": 0.26}, "agreement": "The slab's 5 methods with dispersion agree on the sign, and span 0.09 eV, or 36% of r²SCAN+rVV10's value."}], "states": [{"state": "the path's start", "is": "a minimum", "energy_eV": -0.34, "lengths_Å": {"H107–Cl113": 3.72, "Si110–O106": 3.49, "O106–H107": 0.96, "Si110–Cl113": 2.01}, "bonded_neighbours_Å": {"O106": "H107 0.96, Si71 1.62", "H107": "O106 0.96", "Si110": "Cl113 2.01, Cl114 2.02, Cl111 2.03, Cl112 2.04", "Cl113": "Si110 2.01"}, "bader_charges_e": {"O106": -1.44, "H107": 0.61, "Si110": 3.03, "Cl113": -0.75, "sum over the atoms from the gas": 0.01}, "gap_eV": {"r²SCAN+rVV10": 6.32, "HSE06-D3(BJ)": 7.3}, "dipole_e_Å": -0.15}, {"state": "saddle 1", "is": "a saddle", "energy_eV": 0.52, "lengths_Å": {"H107–Cl113": 2.15, "Si110–O106": 1.86, "O106–H107": 0.98, "Si110–Cl113": 2.2}, "angles_deg": {"O106–H107–Cl113": 108, "Si110–Cl113–H107": 65, "H107–O106–Si110": 106, "Cl113–Si110–O106": 80}, "imaginary_wavenumber_per_cm": 32, "bonded_neighbours_Å": {"O106": "H107 0.98, Si71 1.71, Si110 1.86", "H107": "O106 0.98", "Si110": "O106 1.86, Cl112 2.04, Cl111 2.06, Cl114 2.15, Cl113 2.20", "Cl113": "Si110 2.20"}, "bader_charges_e": {"O106": -1.53, "H107": 0.65, "Si110": 3.04, "Cl113": -0.75}, "gap_eV": {"r²SCAN+rVV10": 5.26, "HSE06-D3(BJ)": 6.13}, "dipole_e_Å": -0.73}, {"state": "intermediate 1", "is": "a minimum", "energy_eV": 0.52, "lengths_Å": {"H107–Cl113": 2.11, "Si110–O106": 1.82, "O106–H107": 0.99, "Si110–Cl113": 2.23}}, {"state": "saddle 2", "is": "a saddle", "energy_eV": 0.56, "lengths_Å": {"H107–Cl113": 1.77, "Si110–O106": 1.76, "O106–H107": 1.05, "Si110–Cl113": 2.47}, "angles_deg": {"O106–H107–Cl113": 131, "Si110–Cl113–H107": 58, "H107–O106–Si110": 97, "Cl113–Si110–O106": 73}, "imaginary_wavenumber_per_cm": 164, "bonded_neighbours_Å": {"O106": "H107 1.05, Si71 1.70, Si110 1.76", "H107": "O106 1.05", "Si110": "O106 1.76, Cl111 2.03, Cl112 2.03, Cl114 2.11, Cl113 2.47", "Cl113": "Si110 2.47"}, "bader_charges_e": {"O106": -1.57, "H107": 0.62, "Si110": 3.04, "Cl113": -0.68}, "gap_eV": {"r²SCAN+rVV10": 5.36, "HSE06-D3(BJ)": 6.23}, "dipole_e_Å": -0.62}, {"state": "the path's end", "is": "a minimum", "energy_eV": -0.77, "lengths_Å": {"H107–Cl113": 1.28, "Si110–O106": 1.61, "O106–H107": 2.36, "Si110–Cl113": 3.96}, "bonded_neighbours_Å": {"O106": "Si110 1.61, Si71 1.63", "H107": "Cl113 1.28", "Si110": "O106 1.61, Cl111 2.02, Cl112 2.02, Cl114 2.03", "Cl113": "H107 1.28"}, "bader_charges_e": {"O106": -1.68, "H107": 0.31, "Si110": 3.13, "Cl113": -0.31}, "gap_eV": {"r²SCAN+rVV10": 6.31, "HSE06-D3(BJ)": 7.32}, "dipole_e_Å": -0.28}, {"state": "the surface after the step", "is": "a minimum", "lengths_Å": {"Si110–O106": 1.6}, "bonded_neighbours_Å": {"O106": "Si110 1.60, Si71 1.62", "Si110": "O106 1.60, Cl111 2.02, Cl112 2.02, Cl114 2.03"}, "bader_charges_e": {"O106": -1.68, "Si110": 3.13}, "gap_eV": {"r²SCAN+rVV10": 6.32, "HSE06-D3(BJ)": 7.35}, "band_edges_from_the_vacuum_eV": {"r²SCAN+rVV10": {"highest_filled": -7.89, "lowest_empty": -1.57}, "HSE06-D3(BJ)": {"highest_filled": -8.72, "lowest_empty": -1.37}}, "dipole_e_Å": -0.27}, {"state": "the leaving gas", "is": "a molecule of HCl", "lengths_Å": {"H107–Cl113": 1.28}, "bonded_neighbours_Å": {"H107": "Cl113 1.28", "Cl113": "H107 1.28"}, "bader_charges_e": {"H107": 0.29, "Cl113": -0.29}, "homo_lumo_gap_eV": {"r²SCAN+rVV10": 7.77, "HSE06-D3(BJ)": 8.29}}], "vibrations_at_its_top": {"method": "r²SCAN+rVV10, harmonic, with imaginary wavenumbers written as negative", "moving_atoms": "HCl4OSi", "zero_point_energy_less_the_reactants_eV": -0.03, "wavenumbers_per_cm": [2327, 1116, 793, 731, 627, 616, 477, 430, 293, 271, 232, 209, 193, 171, 113, 86, 50, 30, 28, 21, -147]}, "positions_Å": {"saddle 2": "Si71 10.28 0.69 14.41; O106 11.38 1.00 15.68; H107 12.24 1.58 15.51; Si110 11.81 0.41 17.28; Cl111 13.13 -1.11 17.53; Cl112 11.47 1.71 18.80; Cl113 13.69 1.83 16.50; Cl114 10.04 -0.72 17.36", "the surface after the step": "Si71 10.30 0.70 14.46; O106 11.20 0.90 15.80; Si110 11.40 0.38 17.30; Cl111 12.88 -0.99 17.35; Cl112 11.90 1.96 18.46; Cl114 9.68 -0.44 17.99"}}], "rates": {"about": "Rates are by transition-state theory, from each named method's energies on r²SCAN+rVV10's structures, with a value for each temperature. The spread is the range of the methods' logarithms. rev-vdW-DF2 and optB88-vdW are close kin, so their agreement shows little. Gases are ideal, with their translation, rigid rotation, symmetry number and spin. Calculated vibrations are r²SCAN+rVV10's harmonic ones, of the whole molecule and of the surface's light atoms that it engages. A small imaginary one counts as real, and any under 50 cm⁻¹ is raised to that. Every site is taken to cover 0.2 nm², to match the calculated one, to ignore its neighbours and to trap each molecule that strikes it while it's empty. Desorption follows from that by detailed balance. “At once” marks a constant over kT/h, about 10¹³ s⁻¹, where this theory fails and no spread is given. A reaction's rate is how fast an unreacted site is converted for good, if that were its only reaction. A product can fall back until its by-product leaves, or until a further step uses it up, which is assumed to take a second. Only the time that a site spends unreacted is counted, so a rate can exceed that step's. The rate includes the wait for a molecule, so it can't exceed the collisions, and methods that all reach that limit may still differ on the barrier. Tunnelling, other conformers and a weakly bound molecule's free gliding are left out, so the spread isn't the whole error. These are single steps on an ideal face, and not rates of growth.", "celsius": [150, 250, 350, 450], "gas_pressure_Pa": 10, "log10_collisions_with_a_site_per_second": [4.3, 4.2, 4.2, 4.2], "the_whole_molecule": {"vibrations": "calculated", "entropy_of_adsorption_J_per_mol_K_at_250_C_and_1_bar": -147, "desorption": {"log10_prefactor_per_second_at_250_C": 15.7, "arrhenius_activation_energy_eV_at_250_C": {"r²SCAN+rVV10": 0.35, "rev-vdW-DF2": 0.32, "optB88-vdW": 0.51, "HSE06-D3(BJ)": 0.5, "ωB97M-V": 0.39}, "log10_rate_constant_per_second": {"r²SCAN+rVV10": [11.5, 12.3, 12.8, "at once"], "rev-vdW-DF2": [11.9, 12.7, "at once", "at once"], "optB88-vdW": [9.6, 10.8, 11.5, 12.1], "HSE06-D3(BJ)": [9.8, 10.9, 11.7, 12.2], "ωB97M-V": [11.0, 11.9, 12.5, 12.9], "spread": [2.3, 1.9, null, null]}}, "log10_share_of_sites_taken_if_it_did_not_react": {"r²SCAN+rVV10": [-7.2, -8.1, -8.6, -9.0], "rev-vdW-DF2": [-7.6, -8.4, -8.9, -9.3], "optB88-vdW": [-5.3, -6.5, -7.3, -7.9], "HSE06-D3(BJ)": [-5.5, -6.7, -7.5, -8.0], "ωB97M-V": [-6.7, -7.7, -8.3, -8.8], "spread": [2.3, 1.9, 1.6, 1.4]}}, "reactions": [{"equation": "O–H* + SiCl₄ → O–SiCl₃* + HCl", "vibrations": "calculated", "over_its_transition_state_from_the_bound_molecule": {"log10_prefactor_per_second_at_250_C": 11.3, "arrhenius_activation_energy_eV_at_250_C": {"r²SCAN+rVV10": 0.96, "rev-vdW-DF2": 0.94, "optB88-vdW": 0.99, "HSE06-D3(BJ)": 1.0, "ωB97M-V": 1.02}, "log10_rate_constant_per_second": {"r²SCAN+rVV10": [-0.1, 2.1, 3.6, 4.6], "rev-vdW-DF2": [0.1, 2.3, 3.7, 4.8], "optB88-vdW": [-0.5, 1.8, 3.3, 4.4], "HSE06-D3(BJ)": [-0.6, 1.6, 3.2, 4.3], "ωB97M-V": [-0.9, 1.5, 3.1, 4.2], "spread": [1.0, 0.8, 0.6, 0.6]}}, "log10_reverse_rate_constant_per_second": {"r²SCAN+rVV10": [-5.3, -2.3, -0.3, 1.2], "rev-vdW-DF2": [-4.6, -1.7, 0.2, 1.7], "optB88-vdW": [-5.6, -2.5, -0.4, 1.1], "HSE06-D3(BJ)": [-5.5, -2.4, -0.4, 1.1], "ωB97M-V": [-6.4, -3.2, -1.0, 0.6], "spread": [1.8, 1.5, 1.2, 1.1]}, "desorption_of_its_by_product": {"log10_prefactor_per_second_at_250_C": 13.7, "arrhenius_activation_energy_eV_at_250_C": {"r²SCAN+rVV10": 0.17, "rev-vdW-DF2": 0.14, "optB88-vdW": 0.24, "HSE06-D3(BJ)": 0.19, "ωB97M-V": 0.17}, "log10_rate_constant_per_second": {"r²SCAN+rVV10": [11.8, 12.2, 12.4, 12.6], "rev-vdW-DF2": [12.1, 12.4, 12.6, 12.7], "optB88-vdW": [10.9, 11.5, 11.8, 12.1], "HSE06-D3(BJ)": [11.4, 11.9, 12.2, 12.4], "ωB97M-V": [11.7, 12.1, 12.3, 12.5], "spread": [1.2, 0.9, 0.8, 0.6]}}, "log10_chance_that_a_colliding_molecule_reacts_before_it_leaves": {"r²SCAN+rVV10": [-11.6, -10.2, -9.3, -8.5], "rev-vdW-DF2": [-11.8, -10.4, -9.4, -8.7], "optB88-vdW": [-10.0, -9.0, -8.2, -7.7], "HSE06-D3(BJ)": [-10.4, -9.3, -8.5, -7.9], "ωB97M-V": [-11.9, -10.5, -9.5, -8.7], "spread": [1.9, 1.5, 1.3, 1.0]}, "log10_rate_per_site_per_second": {"r²SCAN+rVV10": [-7.3, -6.0, -5.0, -4.4], "rev-vdW-DF2": [-7.5, -6.2, -5.2, -4.5], "optB88-vdW": [-5.7, -4.7, -4.0, -3.5], "HSE06-D3(BJ)": [-6.1, -5.0, -4.3, -3.7], "ωB97M-V": [-7.6, -6.2, -5.3, -4.6], "spread": [1.9, 1.5, 1.3, 1.1]}}]}, "run_times": ["placing of the adsorbate's starts, by geometry alone: 3 s on 4 vCPUs (Intel Xeon).", "relaxations with a learned potential, and not DFT, 2 runs (114 atoms): 2 to 30 s each on one shared H100.", "anneals by molecular dynamics, and relaxations with a learned potential, and not DFT, 2 runs (112 to 114 atoms): 36 to 56 s each on one shared H100.", "search for poses with the learned potential PET-MAD-S 1.6.0 and D3 (114 atoms): 1,701 s on 16 vCPUs (AMD EPYC).", "r²SCAN+rVV10 relaxation, with the learned potential PET-MAD choosing the steps, 11 runs (109 to 114 atoms): 37 to 191 s each on 16 vCPUs (AMD EPYC, Intel Xeon).", "r²SCAN+rVV10 single point, with a search for lower electronic states, 11 runs (109 to 114 atoms): 43 to 266 s each on 16 vCPUs (AMD EPYC, Intel Xeon).", "r²SCAN+rVV10 relaxation of a molecule in the DFT code, with the learned potential PET-MAD choosing the steps, 2 runs (2 to 5 atoms): 16 to 38 s each on 8 vCPUs (AMD EPYC).", "r²SCAN+rVV10 single point of a molecule in the DFT code, with a search for lower electronic states, 2 runs (2 to 5 atoms): 20 to 25 s each on 8 vCPUs (AMD EPYC).", "search for the step's paths with the learned potential PET-MAD and D3(BJ) (114 atoms): 5,830 s on 16 vCPUs (AMD EPYC).", "first guesses at the step's saddles with the learned potential PET-MAD and D3(BJ) (114 atoms): 459 s on 16 vCPUs (AMD EPYC).", "searches for saddles and their ends with a learned potential, and not DFT, 3 runs (114 atoms): 29 to 205 s each on one shared H100.", "turning groups about their bonds, with no energies: 2 s on 4 vCPUs (Intel Xeon).", "checks of the proposed structures with the learned potential PET-MAD and D3(BJ) (114 atoms): 963 s on 8 vCPUs (Intel Xeon).", "r²SCAN+rVV10 search for saddles and their ends in the DFT code, with the learned potential PET-MAD choosing the steps (114 atoms): 2,489 s on 32 vCPUs (Intel Xeon).", "rev-vdW-DF2 single point of a molecule in the DFT code, with a search for lower electronic states, 2 runs (2 to 5 atoms): 33 to 35 s each on 8 vCPUs (AMD EPYC, Intel Xeon).", "optB88-vdW single point of a molecule in the DFT code, with a search for lower electronic states, 2 runs (2 to 5 atoms): 23 to 37 s each on 8 vCPUs (AMD EPYC).", "HSE06-D3(BJ) single point of a molecule in the DFT code, with a search for lower electronic states, 2 runs (2 to 5 atoms): 24 to 38 s each on 8 vCPUs (AMD EPYC).", "ωB97M-V single point of a molecule in the DFT code, with a search for lower electronic states, 2 runs (2 to 5 atoms): 70 to 141 s each on 8 vCPUs (AMD EPYC, Intel Xeon).", "rev-vdW-DF2 single point, with a search for lower electronic states, 2 runs (109 to 114 atoms): 36 to 60 s each on 16 vCPUs (AMD EPYC).", "optB88-vdW single point, with a search for lower electronic states, 2 runs (109 to 114 atoms): 33 to 132 s each on 16 vCPUs (AMD EPYC, Intel Xeon).", "HSE06-D3(BJ) single point, with a search for lower electronic states (109 atoms): 15 s on one H200.", "ωB97M-V single point, with a search for lower electronic states (109 atoms): 31 s on one H200.", "rev-vdW-DF2 single points on 5 structures in the DFT code, with a search for lower electronic states (114 atoms): 196 s on 16 vCPUs (AMD EPYC).", "optB88-vdW single points on 5 structures in the DFT code, with a search for lower electronic states (114 atoms): 232 s on 16 vCPUs (AMD EPYC).", "HSE06-D3(BJ) single points on 5 structures in the DFT code, with a search for lower electronic states (114 atoms): 1,028 s on 16 vCPUs (AMD EPYC).", "ωB97M-V single points on 5 structures in the DFT code, with a search for lower electronic states (114 atoms): 2,631 s on 16 vCPUs (AMD EPYC).", "r²SCAN+rVV10 force constants by finite differences in the DFT code, 5 runs (109 to 114 atoms): 136 to 2,348 s each on 16 vCPUs (AMD EPYC, Intel Xeon).", "r²SCAN+rVV10 force constants by finite differences in the DFT code, 2 runs (2 to 5 atoms): 72 to 134 s each on 8 vCPUs (AMD EPYC, Intel Xeon).", "HSE06-D3(BJ) single point, with a search for lower electronic states (114 atoms): 219 s on 16 vCPUs (Intel Xeon).", "ωB97M-V single point, with a search for lower electronic states (114 atoms): 666 s on 16 vCPUs (AMD EPYC).", "single points of a molecule or a capped cluster in HSE06-D3(BJ), ωB97M-V, r²SCAN+rVV10, in a triple-zeta basis, in the DFT code, 8 runs (2 to 11 atoms): 4 to 21 s each on 8 vCPUs (AMD EPYC, Intel Xeon).", "CCSD(T) of a molecule or a capped cluster in a triple-zeta basis, with MP2 in a quadruple-zeta one, in the DFT code, 3 runs (2 to 6 atoms): 6 to 69 s each on 8 vCPUs (AMD EPYC, Intel Xeon).", "CCSD(T) of a molecule or a capped cluster in a triple-zeta basis, with MP2 in a quadruple-zeta one, in the DFT code, 5 runs (9 to 11 atoms): 29 to 121 s each on 16 vCPUs (AMD EPYC, Intel Xeon)."]}